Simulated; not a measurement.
{"formula": "EuAg2SiSe4", "space_group": "I222", "property": "band gap", "method": {"name": "HSE06, without phonons or spin–orbit coupling", "program": "our DFT code", "known_error": "In our tests on three rock-salt chalcogenides of divalent europium, HSE06's gap was 1 to 1.5 eV narrower than the measured one, and we have no test on its other compounds."}, "notes": ["Whether the gap is direct is judged in the zone of the magnetic cell, which is twice as large as the crystal's primitive cell and folds its bands.", "With divalent europium this gap depends on the code: VASP's is usually about 0.3 eV narrower than our DFT code's.", "HSE06 with spin–orbit coupling isn't set up here for magnets.", "The remaining notes are on the crystal's structure and ground state.", "r²SCAN can make the volume of a compound of divalent Eu 5% too small.", "r²SCAN puts europium's filled 4f states too high, so the real gap may be much wider than r²SCAN's.", "r²SCAN+rVV10 can choose the wrong magnetic order, or give one to a crystal that really has none."], "caution": "The crystal's structure or ground state is in some doubt; see the notes after the results.", "structure": {"cell": {"a": 7.055, "b": 7.094, "c": 7.706}, "sites": [["Ag", "4i", 0, 0, 0.1919], ["Eu", "2b", 0.5, 0, 0], ["Si", "2d", 0, 0.5, 0], ["Se", "8k", 0.1914, 0.3133, 0.1647]], "relaxed_in": "r²SCAN+rVV10", "starting_structure": "a calculated one, made by putting other elements into a structure from the Materials Project or the Crystallography Open Database and relaxing it with the learned potential PET-OMat"}, "values": {"band_gap_eV": 0.87, "gap_type": "direct", "least_direct_gap_eV": 0.87, "band_gap_with_spin_orbit_eV": null}, "ground_state": {"method": "r²SCAN+rVV10", "program": "our DFT code", "energy_above_hull_meV_per_atom": 36, "band_gap_eV": 0.4, "magnetic_order": "antiferromagnetic", "kind_of_order_is_decided_in_this_method": false}, "notes_on_the_results": {"notes": ["The remaining notes are on the crystal's structure and ground state.", "The magnetic order is undecided, since the lowest states are too close to rank with confidence."]}, "run_times": {"this_property": ["Our DFT code, HSE06 single point with band energies, 2 runs (16 atoms, 3×3×3 k-mesh, bands at 9 k-points, spin-polarised): 95 s to 3.1 min each on 16 vCPUs (Intel Xeon).", "Our DFT code, PBEsol+U single point, 2 runs (16 atoms, 8 k-points, spin-polarised): 7 s each on 4 vCPUs (AMD EPYC).", "Our DFT code, PBEsol+U search for the lowest filling of the orbitals (16 atoms, 8 k-points, spin-polarised, light settings): 6 s on 4 vCPUs (AMD EPYC).", "Together these used 77 vCPU-minutes."]}}